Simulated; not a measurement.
{"formula": "Ag2CuF5", "space_group": "Pbam", "property": "band gap", "method": {"name": "HSE06, without phonons or spin–orbit coupling", "program": "dft", "known_error": "In our tests HSE06 and r²SCAN disagreed on which magnets are half-metals, as on Co₂MnSi and Co₂FeSi, and we have no test of one spin's gap against measurement."}, "notes": ["HSE06 exaggerates a metal's splitting of the spins, and can make a half-metal of one that really has no such gap, or no moments.", "The calculation keeps the crystal's symmetry, so it could miss a gap that needs orbitals or charges to order, or atoms to pair.", "The remaining notes are on the crystal's structure and ground state.", "Without a U, r²SCAN can turn an insulating oxide or halide with moments into a metal.", "r²SCAN can give a metal moments that are too large, or that the real one lacks, and can choose the wrong order."], "structure": {"cell": {"a": 6.522, "b": 9.472, "c": 3.173}, "sites": [["Ag", "4g", 0.0332, 0.3281, 0], ["Cu", "2b", 0, 0, 0.5], ["F", "2d", 0, 0.5, 0.5], ["F", "4g", 0.1565, 0.0766, 0], ["F", "4h", 0.1444, 0.827, 0.5]], "relaxed_in": "r²SCAN", "starting_structure": "a calculated one from the Alexandria database"}, "values": {"band_gap_eV": 0.0, "gap_of_one_spin_eV": 4.22}, "ground_state": {"method": "r²SCAN", "program": "dft", "energy_above_hull_meV_per_atom": 31, "band_gap_eV": 0.0, "magnetic_order": "ferromagnetic"}, "notes_on_the_results": {"notes": ["It is a half-metal in HSE06: the majority spin has a gap of 4.22 eV, with the Fermi level about 1.1 eV above the gap's lower edge.", "In r²SCAN it is a half-metal too."]}, "run_times": {"this_property": ["HSE06 single point with band energies, 2 runs (16 atoms, 72 k-points, bands at 12 k-points, spin-polarised): 8.3 to 11 min each on 16 vCPUs (AMD EPYC).", "PBEsol+U single point, 2 runs (16 atoms, 20 k-points, spin-polarised): 8 to 13 s each on 4 vCPUs (AMD EPYC).", "PBEsol+U search for the lowest filling of the orbitals (16 atoms, 20 k-points, spin-polarised, light settings): 55 s on 4 vCPUs (AMD EPYC).", "Together these used 5.1 vCPU-hours."]}}